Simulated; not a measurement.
{"formula": "Sr2RuH6", "space_group": "Fm-3m", "property": "effective masses", "method": {"name": "r²SCAN without spin–orbit coupling or phonons, as the bare bands' conductivity masses, averaged over each edge's carriers at 300 K", "program": "The DFT code and BoltzTraP2 26.3.1"}, "notes": ["The distance to the next band is the least at one k-point, among the states within 0.1 eV of the edge.", "Spin–orbit coupling splits a degenerate valence top, and in our tests on nine cubic crystals made the holes' density-of-states mass 1.8 times lighter.", "The remaining notes are on the crystal's structure and ground state.", "The gap in r²SCAN is typically 20 to 30% too narrow, by our tests."], "caution": "Some of these results are doubtful; see the notes after them.", "values": {"electron_mass_mₑ": 0.76, "electron_density_of_states_mass_mₑ": 1.6, "effective_density_of_conduction_states_at_300_K_per_cm3": 4.9e+19, "conduction_bottom_at": "X", "distance_to_the_next_conduction_band_eV": 1.34, "hole_mass_mₑ": 22, "hole_density_of_states_mass_mₑ": 36, "effective_density_of_valence_states_at_300_K_per_cm3": 5.5e+21, "valence_top_at": "Γ", "distance_to_the_next_valence_band_eV": 0.0}, "structure": {"cell": {"a": 7.591}, "sites": [["Sr", "8c", 0.25, 0.25, 0.25], ["Ru", "4a", 0, 0, 0], ["H", "24e", 0.2261, 0, 0]], "relaxed_in": "r²SCAN", "starting_structure": "a measured one from the Crystallography Open Database"}, "ground_state": {"method": "r²SCAN", "program": "dft", "energy_above_hull_meV_per_atom": 0, "magnetic_order": "none"}, "notes_on_the_results": {"notes": ["Three bands meet at the valence top."], "on_the_method": {"known_error": "We have no test on bands as narrow as its holes', whose masses depend strongly on the functional, and whose real carriers often hop as small polarons."}}, "run_times": {"this_property": ["r²SCAN single point with band energies, 4 runs (9 atoms, 5×5×5 k-mesh): from 4 s (bands at 1 k-point) to 7 s (bands at 142 k-points) on 4 vCPUs (AMD EPYC), summing to 22 s.", "r²SCAN single point with band energies, 2 runs (9 atoms, 5×5×5 k-mesh, bands at 320 k-points): 8 s each on 16 vCPUs (AMD EPYC).", "BoltzTraP2, band interpolation and Boltzmann transport (9 atoms, 4 bands, 253 irreducible k-points): 9 s on 4 vCPUs (AMD EPYC).", "Together these used 6.3 vCPU-minutes."]}}